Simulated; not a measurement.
{"formula": "Tl2MnPuCl8", "space_group": "P-1", "property": "orbital make-up of the electronic states", "method": {"name": "r²SCAN+U (U = 1.7 eV on Mn and 1 eV on Pu), with Löwdin's projections of the states", "program": "dft", "known_error": "We haven't tested it with a U on an f shell, and without a U another choice of orbitals often changes a share by 10 to 60% of itself, and typically moves a centre by 0.1 eV, or by 0.3 for an early metal's d and 0.7 for a metal's p."}, "notes": ["The DFT code projects the states on free atoms' orbitals, made orthogonal by Löwdin's method, and our own script averages over energy, so counts and shares are approximate.", "A shell's centre is the mean energy of the middle 80% of its filled states, over all its element's atoms, and its marks are the means around their 10% and 90% points. Its count includes its share of the bonds, so a formally empty shell has one too.", "Energies are from the valence-band top, and states are counted down to −12 eV, or −17 for Tl 6s, Tl 6p, Pu 6d and Cl 3p. A shell may have gaps between its marks, so its centre is a mean and needn't be a level. Weight in a distant band can pull a mark far out, and the centre too.", "The U lowers the filled states of the shell that it acts on and raises the empty ones, so these figures depend on its size.", "In reality the 5f states of Pu are much changed by spin–orbit coupling and by correlation, which are left out, so their figures are only a rough guide.", "The shares of the highest filled and the lowest empty state are means over any states that are degenerate with them. Those within 0.3 eV can differ, since a flatter band nearby can outweigh that state.", "The rest of the states lies in shells that aren't named, such as most elements' outer s, or in no orbital, as between the atoms. Most metals' empty p shells aren't projected on, so their neighbours' counts and shares take in part of that weight.", "The d shell of Pu is wide enough to take in part of the neighbours' states, so its weight in the filled states can be too high.", "These states are calculated without spin–orbit coupling, which would split Tl 6p.", "The remaining notes are on the crystal's structure and ground state.", "In our tests on five chlorides and bromides, the gap in r²SCAN with a U was up to 1.5 eV too narrow.", "r²SCAN+U can choose the wrong magnetic order, or give one to a crystal that really has none."], "caution": "The crystal's structure or ground state is in some doubt; see the notes after the results.", "values": {"filled_shells": {"Tl 6s": {"electrons_per_atom": 2.0, "centre_eV": -3.19, "lower_mark_eV": -4.6, "upper_mark_eV": -0.7}, "Tl 6p": {"electrons_per_atom": 0.7, "centre_eV": null, "lower_mark_eV": null, "upper_mark_eV": -1.2}, "Mn 3d": {"electrons_per_atom": 5.2, "centre_eV": -2.98, "lower_mark_eV": -4.1, "upper_mark_eV": -0.8}, "Pu 6d": {"electrons_per_atom": 2.2, "centre_eV": null, "lower_mark_eV": null, "upper_mark_eV": -2.4}, "Pu 5f": {"electrons_per_atom": 4.8, "centre_eV": -2.47, "lower_mark_eV": -3.3, "upper_mark_eV": -1.3}, "Cl 3p": {"electrons_per_atom": 5.4, "centre_eV": -2.33, "lower_mark_eV": -3.9, "upper_mark_eV": -1.0}}, "shares_within_0.3_eV_of_the_valence_band_top_percent": {"Cl 3p": 56, "Mn 3d": 28, "Tl 6s": 5, "Pu 5f": 3, "Pu 6d": 2, "Tl 6p": 2, "the rest": 4}, "shares_within_0.3_eV_of_the_conduction_band_bottom_percent": {"Pu 5f": 84, "Cl 3p": 14, "the rest": 1}, "shares_of_the_highest_filled_state_percent": {"Cl 3p": 62, "Mn 3d": 29, "Pu 5f": 4, "Tl 6s": 2, "Tl 6p": 1, "the rest": 2}, "shares_of_the_lowest_empty_state_percent": {"Pu 5f": 90, "Cl 3p": 8, "Mn 3d": 1, "the rest": 1}, "other_spins_edge_below_the_valence_band_top_eV": 0.51, "other_spins_edge_above_the_conduction_band_bottom_eV": 1.18, "top_and_bottom_have_opposite_spins": false}, "structure": {"cell": {"a": 6.563, "b": 7.959, "c": 7.999, "alpha": 77.46, "beta": 71.17, "gamma": 74.02}, "sites": [["Tl", "2i", 0.3731, 0.8338, 0.3668], ["Mn", "1a", 0, 0, 0], ["Pu", "1c", 0, 0.5, 0], ["Cl", "2i", 0.1849, 0.0411, 0.6824], ["Cl", "2i", 0.215, 0.5224, 0.6669], ["Cl", "2i", 0.2477, 0.1797, 0.06], ["Cl", "2i", 0.253, 0.682, 0.0436]], "relaxed_in": "r²SCAN+U (U = 1.7 eV on Mn and 1 eV on Pu)", "starting_structure": "a calculated one from the Alexandria database"}, "ground_state": {"method": "r²SCAN+U", "program": "dft", "energy_above_hull_meV_per_atom": 38, "magnetic_order": "ferromagnetic", "kind_of_order_is_decided_in_this_method": false}, "notes_on_the_results": {"notes": ["Part of Tl 6p lies far down, among the s bands, which pull its lower mark down to −14.4 eV, and can pull its centre too, which comes out at −4.85 eV, so neither is given as a value.", "Part of Pu 6d lies far down, among the s bands, which pull its lower mark down to −14.8 eV, and can pull its centre too, which comes out at −5.89 eV, so neither is given as a value.", "The remaining notes are on the crystal's structure and ground state.", "The crystal's relaxation moved far from the starting structure.", "The crystal's relaxation began in space group P2/m with 12 atoms in the primitive cell, and didn't keep that symmetry.", "The ground state's moments on plutonium are the spins alone, without the orbital moments that spin–orbit coupling brings. The real moments on plutonium, and their order, may be quite different, or they may vanish.", "The magnetic order is undecided, since the lowest states are too close to rank with confidence.", "The gap depends on the order: in r²SCAN+U and on the same k-points, another state, with opposed spins and no net moment, has a gap that is 0.09 eV wider.", "The electrons with a U may settle in several states, and this is the lowest that a search found in this cell. An order of f orbitals can distort a crystal far more here than it really does."]}, "run_times": {"this_property": ["r²SCAN+U single point with density of states (12 atoms, 80 k-points, 576-point k-mesh for the density of states, spin-polarised): 2.8 min on 16 vCPUs (Intel Xeon)."]}}